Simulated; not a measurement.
{"formula": "YAg2IO6", "space_group": "R-3", "property": "electric field gradients and quadrupole couplings", "method": {"name": "r²SCAN", "program": "dft", "known_error": "In our tests on 74 crystals, 83 quadrupole couplings of various elements lay typically 10% from the measured ones, and within 25% four times in five, though small ones can be far off."}, "notes": ["The gradients are for atoms at rest. Vzz is the tensor's principal value of largest size. A coupling is the size of eQVzz/h, for the isotope's tabulated quadrupole moment Q (Stone, IAEA, INDC(NDS)-0833, 2021).", "Spin–orbit coupling is left out, which can move the gradients at and beside I. In our tests it moved some heavy elements' by next to nothing, and Bi's in Bi₂Se₃ by over half.", "The remaining notes are on the crystal's structure and ground state.", "r²SCAN puts Cu's and Ag's filled d levels too high, so such a compound's gap is typically 0.8 to 1.5 eV too narrow, and can close."], "structure": {"cell": {"a": 5.653, "c": 14.097}, "sites": [["Ag", "6c", 0, 0, 0.2497], ["Y", "3a", 0, 0, 0], ["I", "3b", 0, 0, 0.5], ["O", "18f", 0.0349, 0.4313, 0.2436]], "relaxed_in": "r²SCAN", "starting_structure": "a guess, made by putting other elements into another crystal's structure, and relaxing or resizing it with learned potentials"}, "values": {"sites": {"Ag": {"Vzz_1e21_V_per_m2": 7.54, "asymmetry": 0.0}, "Y": {"Vzz_1e21_V_per_m2": 0.42, "asymmetry": 0.0}, "I": {"Vzz_1e21_V_per_m2": -0.7, "asymmetry": 0.0, "Vzz_axis": "along c", "isotope": "127I", "quadrupole_coupling_size_MHz": 11.7, "highest_NQR_line_MHz": 3.51}, "O": {"Vzz_1e21_V_per_m2": 14.1, "asymmetry": 0.17, "isotope": "17O", "quadrupole_coupling_size_MHz": 8.73, "highest_NQR_line_MHz": 2.6}}}, "ground_state": {"method": "r²SCAN", "program": "dft", "energy_above_hull_meV_per_atom": 8, "magnetic_order": "none"}, "notes_on_the_results": {"notes": ["By Löwdin's projections, I's p orbital along the axis of Vzz holds 0.83 electrons, and the two across it 0.82 each on average. These counts move charge from anions to cations, so they compare only between sites with like neighbours, and to about 0.03 electron. In our tests an imbalance of under 0.2 electron followed the gradient poorly."]}, "run_times": {"this_property": ["r²SCAN single point with electric field gradients (10 atoms, 7×7×7 k-mesh): 13 s on 4 vCPUs (Intel Xeon).", "r²SCAN single point (10 atoms, 7×7×7 k-mesh): 30 s on 4 vCPUs (Intel Xeon).", "Together these used 2.9 vCPU-minutes."]}}